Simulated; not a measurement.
{"formula": "Ca2TiSiO6", "space_group": "Fm-3m", "property": "orbital make-up of the electronic states", "method": {"name": "r²SCAN, with Löwdin's projections of the states", "program": "our DFT code", "known_error": "In our tests on 61 crystals, our DFT code and VASP agreed within 0.05 eV on a centre and 1 point on a share nine times in ten, but another choice of orbitals often changes a share by 10 to 60% of itself, and typically moves a centre by 0.1 eV, or by 0.3 for an early metal's d and 0.7 for a metal's p."}, "notes": ["Our DFT code projects the states on free atoms' orbitals, made orthogonal by Löwdin's method, and our own script averages over energy, so counts and shares are approximate.", "A shell's centre is the mean energy of the middle 80% of its filled states, over all its element's atoms, and its marks are the means around their 10% and 90% points. Its count includes its share of the bonds, so a formally empty shell has one too.", "What a shell has below the lowest energy that is counted, as in the 2s bands of N, O and F, is left out, so its count can be short.", "Energies are from the valence-band top, and states are counted down to −12 eV. A shell may have gaps between its marks, so its centre is a mean and needn't be a level. Weight in a distant band can pull a mark far out, and the centre too.", "The shares of the highest filled and the lowest empty state are means over any states that are degenerate with them. Those within 0.3 eV can differ, since a flatter band nearby can outweigh that state.", "The rest of the states lies in shells that aren't named, such as most elements' outer s, or in no orbital, as between the atoms. Most metals' empty p shells aren't projected on, so their neighbours' counts and shares take in part of that weight.", "The empty d shell of Ca is projected on for the shares, and not for the counts.", "The d shell of Ca is wide enough to take in part of the neighbours' states, so its weight in the filled states can be too high.", "The remaining notes are on the crystal's structure and ground state.", "The measured crystal that matches it was made under high pressure, and may be only metastable at normal pressure.", "The gap in r²SCAN is typically 20 to 30% too narrow, by our tests."], "values": {"filled_shells": {"Ti 3d": {"electrons_per_atom": 2.1, "centre_eV": -4.01, "lower_mark_eV": -6.2, "upper_mark_eV": -2.0}, "Si 3p": {"electrons_per_atom": 0.8, "centre_eV": -5.47, "lower_mark_eV": -6.0, "upper_mark_eV": -3.9}, "O 2p": {"electrons_per_atom": 5.1, "centre_eV": -2.95, "lower_mark_eV": -5.8, "upper_mark_eV": -0.8}}, "shares_within_0.3_eV_of_the_valence_band_top_percent": {"O 2p": 98, "Ca 3d": 2, "the rest": 1}, "shares_within_0.3_eV_of_the_conduction_band_bottom_percent": {"Ti 3d": 81, "O 2p": 12, "Ca 3d": 4, "the rest": 3}, "shares_of_the_highest_filled_state_percent": {"O 2p": 99, "the rest": 1}, "shares_of_the_lowest_empty_state_percent": {"Ti 3d": 79, "O 2p": 11, "Ca 3d": 6, "the rest": 4}}, "structure": {"cell": {"a": 7.413}, "sites": [["Ca", "8c", 0.25, 0.25, 0.25], ["Ti", "4a", 0, 0, 0], ["Si", "4b", 0.5, 0.5, 0.5], ["O", "24e", 0.2605, 0, 0]], "relaxed_in": "r²SCAN", "starting_structure": "a measured one from the Crystallography Open Database"}, "ground_state": {"method": "r²SCAN", "program": "our DFT code", "energy_above_hull_meV_per_atom": 82, "magnetic_order": "none"}, "run_times": {"this_property": ["Our DFT code, r²SCAN single point with density of states, 2 runs (10 atoms, 6×6×6 k-mesh, 13×13×13 k-mesh for the density of states): 5 to 10 s each on 4 vCPUs (AMD EPYC).", "Of these, the runs added for the analysis of the shells used 40 vCPU-seconds.", "Of these, the runs added for the analysis of the band edges used 20 vCPU-seconds."]}}